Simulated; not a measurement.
{"material": "Mo₂B on Ge(111)", "family": "metallic compounds on silicon and germanium", "design": {"semiconductor": "Ge", "face": "(111)", "contact": "Mo2B"}, "name": "Mo₂B on Ge(111)", "semiconductor": "Ge", "semiconductor_face": "(111)", "contact": "Mo2B", "contact_structure": "relaxed from COD 1511240", "contact_space_group": "I4/mcm", "spin": "none, so any magnetic order is left out", "terminating_element": null, "segregated_element": null, "method": "Periodic cells of alternating semiconductor and contact, each with two interfaces and its own orientation of the contact, which takes the strain. The learned potential PET-MAD chose each cell's endings and arrangement. Our DFT code then relaxed all but the semiconductor's middle in r²SCAN (PAW, 480 eV). A barrier joins r²SCAN's Fermi level to the bulk's HSE06 band edges through the electrostatic potential in that middle, with spin–orbit coupling in the valence edge. It and the interface energy are means of the cell's two interfaces. The interface energy is against the bulk semiconductor and the strained contact, whose strain energy is the learned potential's, at the chemical potentials given, and against the pure element for any added atoms. A relaxation has settled once its forces are under 0.12 eV/Å and the next step promises under 0.03 eV, or once they are under 0.35 eV/Å and two steps have gained under 0.03 eV.", "check_against_measurements": {"summary": "This method failed its comparison with measurements on such contacts. Against published barriers of 12 compound contacts on Si and Ge, half of them sputtered nitrides and most with one reading, it was 0.30 eV off (root mean square). The difference between two contacts was 0.36 eV off, which is worse than the 0.26 eV of predicting none, and had the right sign in only 7 of 18 pairs that differ by 0.2 eV or more. Three of the nitrides, including the worst miss, had an amorphous layer at the interface, which the calculation lacks, but it fails without them too. SiGe and interface energies are unchecked. So these values are this method's, and aren't known to be a real contact's.", "properties": {}}, "known_limit": "In the comparison with measurements, six of the seven contacts on Ge whose electron barriers were calculated under 0.35 eV measure 0.49 to 0.60 eV. So a low calculated electron barrier on Ge, or a high one for holes, is probably not a real contact's.", "notes": ["with one cell, the barrier is that of the arrangement found, and another search could give a different one", "every interface is clean and at 0 K; the search lets the outer 3 to 4 Å of each crystal mix, which for a reactive metal can take up most or all of the contact, as that may be only 11 Å thick", "the search is short and can miss the lowest arrangement, and the barriers have no image lowering or band bending", "the k-mesh is shifted to leave out the zone's centre, so states at a band's very edge aren't sampled; a negative barrier means that the Fermi level lies in the band, and its size is rough", "VASP supplied the band edges' small steps from the k-mesh to the true extrema, and the spin–orbit shift"], "caution": "Some of these results are doubtful; see the notes after them.", "electron_barrier_eV": 0.35, "hole_barrier_eV": 0.3, "hse06_band_gap_eV": 0.65, "interface_energy_J_per_m2": 1.41, "values_are": "means over the cells", "cells_without_a_result": 0, "barrier_standard_error_eV": 0.15, "barrier_standard_error_is": "from the difference between a cell's two interfaces", "chemical_potentials_against_the_elements_eV": {"Ge": 0.0, "Mo": -0.25, "B": -0.49}, "cells": [{"contact_face": "(110)", "contact_strains_percent": [2.5, -2.5], "area_angstrom2": 55.8, "formula": "B18Ge62Mo41", "electron_barrier_eV": 0.35, "hole_barrier_eV": 0.3, "interface_energy_J_per_m2": 1.41, "rough_electron_barriers_at_the_semiconductors_upper_and_lower_faces_from_the_field_in_its_middle_eV": [0.5, 0.2], "k_mesh": [4, 4, 1], "largest_force_eV_per_angstrom": 0.102, "relaxation_settled": true, "thickest_mixed_layer_angstrom": 0.1, "contact_atoms": 59, "contact_atoms_over_3.6_angstrom_from_the_semiconductors": 39, "structure_from_the_learned_potential": {"lattice_angstrom": [[8.027, 0.0, 0.0], [-4.013, 6.951, 0.0], [0.694, -0.565, 38.291]], "species": ["Mo", "Mo", "Mo", "B", "B", "B", "B", "B", "B", "Mo", "Mo", "Mo", "Mo", "Mo", "Mo", "Mo", "Mo", "Mo", "Ge", "Ge", "Ge", "Ge", "Ge", "Ge", "Ge", "Ge", "Ge", "Ge", "Ge", "Ge", "Ge", "Ge", "Ge", "Ge", "Ge", "Ge", "Ge", "Ge", "Ge", "Ge", "Ge", "Ge", "Ge", "Ge", "Ge", "Ge", "Ge", "Ge", "Ge", "Ge", "Ge", "Ge", "Ge", "Ge", "Ge", "Ge", "Ge", "Ge", "Ge", "Ge", "Ge", "Ge", "Ge", "Ge", "Ge", "Ge", "Ge", "Ge", "Ge", "Ge", "Ge", "Ge", "Ge", "Ge", "Ge", "Ge", "Ge", "Ge", "Ge", "Mo", "Mo", "Mo", "Mo", "Ge", "Mo", "Mo", "Mo", "Mo", "B", "B", "B", "B", "B", "B", "Mo", "Mo", "Mo", "Mo", "Mo", "Mo", "Mo", "Mo", "Mo", "Mo", "Mo", "Mo", "B", "B", "B", "B", "B", "B", "Mo", "Mo", "Mo", "Mo", "Mo", "Mo", "Mo", "Mo", "Mo"], "cartesian_positions_angstrom": [[0.498, 4.926, -15.958], [4.47, 2.591, -15.951], [0.482, 0.284, -15.932], [4.684, 4.95, -15.342], [6.361, 1.286, -15.327], [-1.651, 5.931, -15.323], [0.677, 2.636, -15.312], [2.353, 3.604, -15.298], [4.678, 0.322, -15.289], [-1.454, 3.654, -14.789], [2.543, 5.964, -14.692], [2.541, 1.323, -14.683], [3.903, 3.725, -13.455], [-0.238, 1.423, -13.404], [-0.203, 6.075, -13.385], [5.226, 1.45, -13.333], [-2.852, 5.948, -13.331], [1.19, 3.669, -13.306], [-1.295, 3.848, -12.29], [2.325, 5.944, -12.146], [2.252, 1.305, -12.142], [0.248, 0.098, -11.102], [4.274, 0.275, -11.02], [2.423, 3.581, -10.993], [4.918, 2.847, -10.962], [5.886, 3.396, -8.686], [0.078, 0.037, -8.644], [0.048, 6.927, -8.593], [2.009, 3.521, -8.58], [-0.086, 4.584, -7.862], [2.064, 1.186, -7.791], [6.063, 1.129, -7.767], [4.011, 4.676, -7.762], [2.007, 1.158, -5.325], [0.0, 4.634, -5.325], [6.02, 1.158, -5.325], [4.013, 4.634, -5.325], [4.013, 2.317, -4.506], [2.007, 5.793, -4.506], [0.0, 2.317, -4.506], [-2.007, 5.793, -4.506], [4.013, 2.317, -2.048], [2.007, 5.793, -2.048], [0.0, 2.317, -2.048], [-2.007, 5.793, -2.048], [-2.007, 3.476, -1.229], [-4.013, 6.951, -1.229], [2.007, 3.476, -1.229], [0.0, 6.951, -1.229], [6.02, 3.476, 1.229], [4.013, 6.951, 1.229], [2.007, 3.476, 1.229], [0.0, 6.951, 1.229], [0.0, 4.634, 2.048], [2.007, 1.158, 2.048], [4.013, 4.634, 2.048], [6.02, 1.158, 2.048], [0.0, 4.634, 4.506], [2.007, 1.158, 4.506], [4.013, 4.634, 4.506], [6.02, 1.158, 4.506], [2.007, 5.793, 5.325], [4.013, 2.317, 5.325], [-2.007, 5.793, 5.325], [0.0, 2.317, 5.325], [-0.024, 2.332, 7.717], [4.1, 2.275, 7.763], [1.921, 5.776, 7.819], [-1.976, 5.849, 7.898], [2.044, 3.382, 8.502], [7.943, 0.029, 8.522], [-1.965, 3.493, 8.658], [4.04, 0.065, 8.874], [1.917, 2.887, 10.881], [7.468, 0.44, 10.879], [6.179, 2.866, 11.077], [4.55, 0.993, 11.313], [0.735, 4.695, 11.882], [-2.471, 6.609, 11.929], [2.505, 6.528, 13.091], [-0.044, 1.952, 13.108], [2.609, 1.995, 13.134], [-1.566, 4.357, 13.153], [3.842, 4.317, 13.143], [-0.138, 6.602, 13.373], [5.185, 2.102, 14.349], [1.179, 4.314, 14.492], [-2.859, 6.665, 14.518], [7.042, 0.728, 15.019], [1.368, 2.049, 15.092], [1.388, 6.725, 15.101], [3.01, 3.004, 15.154], [-0.979, 5.341, 15.161], [5.414, 4.418, 15.179], [-0.771, 3.056, 15.705], [3.265, 0.756, 15.764], [3.232, 5.404, 15.768], [5.894, 0.812, 17.093], [-2.121, 5.443, 17.166], [1.872, 3.11, 17.143], [0.523, 0.829, 17.005], [0.532, 5.454, 17.021], [4.542, 3.147, 16.958], [-0.837, 3.184, 18.395], [3.185, 0.872, 18.41], [3.179, 5.507, 18.404], [-0.62, 5.555, 19.042], [3.388, 3.234, 19.027], [7.381, 0.908, 19.032], [1.046, 6.52, 19.033], [5.033, 4.183, 19.028], [1.031, 1.873, 19.036], [1.235, 4.239, 19.671], [5.249, 1.927, 19.662], [-2.78, 6.561, 19.677], [-0.123, 6.599, 21.066], [3.89, 4.282, 21.066], [-0.125, 1.962, 21.063], [2.53, 6.63, 20.947], [-1.483, 4.318, 20.925], [2.529, 2.0, 20.945]]}, "structure_relaxed_in_r2scan": {"lattice_angstrom": [[8.027, 0.0, 0.0], [-4.013, 6.951, 0.0], [0.68, -0.571, 38.272]], "species": ["Mo", "Mo", "Mo", "B", "B", "B", "B", "B", "B", "Mo", "Mo", "Mo", "Mo", "Mo", "Mo", "Mo", "Mo", "Mo", "Ge", "Ge", "Ge", "Ge", "Ge", "Ge", "Ge", "Ge", "Ge", "Ge", "Ge", "Ge", "Ge", "Ge", "Ge", "Ge", "Ge", "Ge", "Ge", "Ge", "Ge", "Ge", "Ge", "Ge", "Ge", "Ge", "Ge", "Ge", "Ge", "Ge", "Ge", "Ge", "Ge", "Ge", "Ge", "Ge", "Ge", "Ge", "Ge", "Ge", "Ge", "Ge", "Ge", "Ge", "Ge", "Ge", "Ge", "Ge", "Ge", "Ge", "Ge", "Ge", "Ge", "Ge", "Ge", "Ge", "Ge", "Ge", "Ge", "Ge", "Ge", "Mo", "Mo", "Mo", "Mo", "Ge", "Mo", "Mo", "Mo", "Mo", "B", "B", "B", "B", "B", "B", "Mo", "Mo", "Mo", "Mo", "Mo", "Mo", "Mo", "Mo", "Mo", "Mo", "Mo", "Mo", "B", "B", "B", "B", "B", "B", "Mo", "Mo", "Mo", "Mo", "Mo", "Mo", "Mo", "Mo", "Mo"], "cartesian_positions_angstrom": [[0.502, 4.934, -15.934], [4.503, 2.608, -15.956], [0.498, 0.302, -15.94], [4.713, 4.973, -15.353], [6.389, 1.285, -15.34], [-1.648, 5.935, -15.347], [0.705, 2.647, -15.317], [2.357, 3.618, -15.295], [4.721, 0.329, -15.295], [-1.424, 3.681, -14.779], [2.582, 5.976, -14.695], [2.554, 1.337, -14.703], [3.932, 3.708, -13.478], [-0.217, 1.449, -13.4], [-0.194, 6.107, -13.406], [5.244, 1.491, -13.367], [-2.835, 5.972, -13.351], [1.211, 3.65, -13.271], [-1.271, 3.88, -12.24], [2.335, 5.905, -12.158], [2.224, 1.267, -12.136], [0.177, 0.124, -11.108], [4.284, 0.294, -11.02], [2.456, 3.531, -10.972], [4.914, 2.824, -10.942], [5.892, 3.395, -8.66], [0.048, 0.038, -8.648], [0.027, 6.916, -8.586], [2.01, 3.516, -8.553], [-0.086, 4.581, -7.852], [2.045, 1.18, -7.792], [6.036, 1.123, -7.763], [4.008, 4.68, -7.764], [2.007, 1.158, -5.325], [0.0, 4.634, -5.325], [6.02, 1.158, -5.325], [4.013, 4.634, -5.325], [4.013, 2.317, -4.506], [2.007, 5.793, -4.506], [0.0, 2.317, -4.506], [-2.007, 5.793, -4.506], [4.013, 2.317, -2.048], [2.007, 5.793, -2.048], [0.0, 2.317, -2.048], [-2.007, 5.793, -2.048], [-2.007, 3.476, -1.229], [-4.013, 6.951, -1.229], [2.007, 3.476, -1.229], [0.0, 6.951, -1.229], [6.02, 3.476, 1.229], [4.013, 6.951, 1.229], [2.007, 3.476, 1.229], [0.0, 6.951, 1.229], [0.0, 4.634, 2.048], [2.007, 1.158, 2.048], [4.013, 4.634, 2.048], [6.02, 1.158, 2.048], [0.0, 4.634, 4.506], [2.007, 1.158, 4.506], [4.013, 4.634, 4.506], [6.02, 1.158, 4.506], [2.007, 5.793, 5.325], [4.013, 2.317, 5.325], [-2.007, 5.793, 5.325], [0.0, 2.317, 5.325], [-0.019, 2.314, 7.714], [4.107, 2.296, 7.765], [1.915, 5.779, 7.819], [-1.962, 5.863, 7.9], [2.032, 3.385, 8.505], [7.946, 0.017, 8.523], [-1.944, 3.502, 8.64], [4.048, 0.092, 8.863], [1.914, 2.901, 10.901], [7.442, 0.433, 10.874], [6.17, 2.878, 11.049], [4.601, 0.977, 11.259], [0.719, 4.697, 11.914], [-2.454, 6.623, 11.898], [2.429, 6.562, 13.067], [-0.079, 1.963, 13.078], [2.607, 1.962, 13.13], [-1.585, 4.349, 13.135], [3.808, 4.331, 13.172], [-0.178, 6.645, 13.386], [5.2, 2.071, 14.382], [1.153, 4.287, 14.494], [-2.877, 6.651, 14.503], [7.044, 0.739, 14.998], [1.348, 2.048, 15.085], [1.362, 6.728, 15.106], [3.011, 3.006, 15.133], [-1.006, 5.336, 15.152], [5.379, 4.402, 15.161], [-0.8, 3.074, 15.722], [3.227, 0.746, 15.758], [3.202, 5.435, 15.748], [5.887, 0.803, 17.091], [-2.126, 5.437, 17.151], [1.875, 3.101, 17.126], [0.492, 0.84, 16.986], [0.519, 5.445, 16.999], [4.531, 3.137, 16.949], [-0.836, 3.193, 18.392], [3.17, 0.87, 18.404], [3.174, 5.505, 18.383], [-0.621, 5.558, 19.034], [3.379, 3.235, 19.018], [7.383, 0.917, 19.029], [1.033, 6.528, 19.016], [5.023, 4.187, 18.998], [1.022, 1.876, 19.02], [1.234, 4.243, 19.656], [5.244, 1.935, 19.635], [-2.785, 6.561, 19.665], [-0.111, 6.595, 21.076], [3.887, 4.28, 21.061], [-0.115, 1.968, 21.062], [2.529, 6.635, 20.909], [-1.494, 4.324, 20.878], [2.541, 1.996, 20.914]]}}], "notes_on_the_results": {"notes": ["the chemical potentials given are in the middle of the range that the two crystals allow; the search could add or remove atoms at those, as if from a reservoir, and the interface energy includes what that gained; had the two crystals been their only source, with pure elements left over, the same cells would give about 1.6 J/m², or less if those elements reacted in turn", "at electron barriers under 0.28 eV the Fermi level is inside r²SCAN's own conduction band, whose electrons may hold the barrier up"]}, "run_times": ["structure search with the learned potential PET-MAD (121 atoms): 423 s on 16 vCPUs (Intel Xeon).", "r²SCAN relaxation in our DFT code (121 atoms): 196 s on 16 vCPUs (Intel Xeon).", "r²SCAN single point in our DFT code (121 atoms): 464 s on 16 vCPUs (AMD EPYC)."]}